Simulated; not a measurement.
{"series": "Capture at the levels of W_In–v_In in bixbyite In₂O₃", "what_changes": "the charge", "about": "These values are gathered from the members' own records, and the series may have further members that aren't given here. A pair of members is compared in the methods that have both. The methods disagree on it if two put it in opposite orders, each by more than any stated margin, and it's otherwise too close to tell if one is within that margin. Signs are counted likewise. A percentage is null where the mean size is within the margin. Agreement between methods doesn't show that they're right.", "quantities": [{"quantity": "the level above the valence band, in eV", "methods_and_checks": ["DFT, in supercells of 120 to 224 sites, with the screened hybrid HSE06, r²SCAN with 1/ε∞ of exact exchange (DD-r²SCAN), the middle-range hybrid HISS and plain r²SCAN. Each has its own band edges and its own curves, along the line between the two charges' minima. A small v is a vacancy. HSE06's levels passed their lab check, missing 55 measured ones, mostly in Si, Ge and GaN, by 0.13 eV on average (10% of the gap), while HISS's and r²SCAN's failed it. HSE06's differences within a host missed by 0.14 eV, nearly their own mean size, its only three in oxides were about 0.4 eV too shallow, and no gate oxide or silicon nitride was checked."], "members": [{"member": "(+3/+2)", "note": "It lies on site 2 of In's 2 kinds (6 O at a mean 2.19 Å in the crystal) and site 2 of In's 2 kinds (6 O at a mean 2.19 Å in the crystal). +2 is never the stable charge. Its own record has further notes.", "HSE06": 1.42, "DD-r²SCAN": 1.88, "HISS": 1.91, "r²SCAN": 0.58}, {"member": "(+1/0)", "note": "It lies on site 1 of In's 2 kinds (6 O at a mean 2.18 Å in the crystal) and site 2 of In's 2 kinds (6 O at a mean 2.19 Å in the crystal). +1 is never the stable charge.", "HSE06": 1.04, "DD-r²SCAN": 1.61, "HISS": 1.57, "r²SCAN": 0.4}], "agreement": {"margin": 0.03, "all methods": {"on_each_member's_sign": {"agree": 2, "disagree": 0}, "on_each_pair's_order": {"agree": 1, "disagree": 0}}, "DD-r²SCAN against HSE06": {"on_each_member's_sign": {"agree": 2, "disagree": 0}, "on_each_pair's_order": {"agree": 1, "disagree": 0}, "mean_difference": 0.515, "mean_absolute_difference_as_percent_of_the_mean_size": 41.9, "mean_absolute_difference_in_changes_between_members_as_percent_of_their_mean_size": 28.9}, "HISS against HSE06": {"on_each_member's_sign": {"agree": 2, "disagree": 0}, "on_each_pair's_order": {"agree": 1, "disagree": 0}, "mean_difference": 0.51, "mean_absolute_difference_as_percent_of_the_mean_size": 41.5, "mean_absolute_difference_in_changes_between_members_as_percent_of_their_mean_size": 10.5}, "r²SCAN against HSE06": {"on_each_member's_sign": {"agree": 2, "disagree": 0}, "on_each_pair's_order": {"agree": 1, "disagree": 0}, "mean_difference": -0.74, "mean_absolute_difference_as_percent_of_the_mean_size": 60.2, "mean_absolute_difference_in_changes_between_members_as_percent_of_their_mean_size": 52.6}}}, {"quantity": "the mean of the two charges' relaxation energies, in eV", "methods_and_checks": ["DFT, in supercells of 120 to 224 sites, with the screened hybrid HSE06, r²SCAN with 1/ε∞ of exact exchange (DD-r²SCAN), the middle-range hybrid HISS and plain r²SCAN. Each has its own band edges and its own curves, along the line between the two charges' minima. A small v is a vacancy. These missed their lab check: 20 in HSE06, mostly in GaN, were too large by 0.17 eV on average (53% of their mean), as an offset and not a factor, though changes within a host were good to 28%."], "members": [{"member": "(+3/+2)", "note": "It lies on site 2 of In's 2 kinds (6 O at a mean 2.19 Å in the crystal) and site 2 of In's 2 kinds (6 O at a mean 2.19 Å in the crystal). +2 is never the stable charge. Its own record has further notes. r²SCAN's rests on an extended curve.", "HSE06": 1.44, "DD-r²SCAN": 1.52, "HISS": 1.6, "r²SCAN": 1.14}, {"member": "(+1/0)", "note": "It lies on site 1 of In's 2 kinds (6 O at a mean 2.18 Å in the crystal) and site 2 of In's 2 kinds (6 O at a mean 2.19 Å in the crystal). +1 is never the stable charge.", "HSE06": 1.05, "DD-r²SCAN": 1.17, "HISS": 1.28, "r²SCAN": 0.66}], "agreement": {"margin": 0.03, "all methods": {"on_each_member's_sign": {"agree": 2, "disagree": 0}, "on_each_pair's_order": {"agree": 1, "disagree": 0}}, "DD-r²SCAN against HSE06": {"on_each_member's_sign": {"agree": 2, "disagree": 0}, "on_each_pair's_order": {"agree": 1, "disagree": 0}, "mean_difference": 0.1, "mean_absolute_difference_as_percent_of_the_mean_size": 8.0, "mean_absolute_difference_in_changes_between_members_as_percent_of_their_mean_size": 10.3}, "HISS against HSE06": {"on_each_member's_sign": {"agree": 2, "disagree": 0}, "on_each_pair's_order": {"agree": 1, "disagree": 0}, "mean_difference": 0.195, "mean_absolute_difference_as_percent_of_the_mean_size": 15.7, "mean_absolute_difference_in_changes_between_members_as_percent_of_their_mean_size": 17.9}, "r²SCAN against HSE06": {"on_each_member's_sign": {"agree": 2, "disagree": 0}, "on_each_pair's_order": {"agree": 1, "disagree": 0}, "mean_difference": -0.345, "mean_absolute_difference_as_percent_of_the_mean_size": 27.7, "mean_absolute_difference_in_changes_between_members_as_percent_of_their_mean_size": 23.1}}}, {"quantity": "the classical barrier to capturing an electron, in eV, where the level is in the gap and the curves give one under 2.5", "methods_and_checks": ["DFT, in supercells of 120 to 224 sites, with the screened hybrid HSE06, r²SCAN with 1/ε∞ of exact exchange (DD-r²SCAN), the middle-range hybrid HISS and plain r²SCAN. Each has its own band edges and its own curves, along the line between the two charges' minima. A small v is a vacancy. These missed their lab check: half of 16 in HSE06 were 0.12 to 2.3 eV where the measured activation energy is under 0.09, so a high one doesn't show that the real capture is slow."], "members": [{"member": "(+3/+2)", "note": "It lies on site 2 of In's 2 kinds (6 O at a mean 2.19 Å in the crystal) and site 2 of In's 2 kinds (6 O at a mean 2.19 Å in the crystal). +2 is never the stable charge. Its own record has further notes. DD-r²SCAN's rests on an extended curve.", "HSE06": 0.01, "DD-r²SCAN": 0.0, "HISS": 0.0, "r²SCAN": 0.0}, {"member": "(+1/0)", "note": "It lies on site 1 of In's 2 kinds (6 O at a mean 2.18 Å in the crystal) and site 2 of In's 2 kinds (6 O at a mean 2.19 Å in the crystal). +1 is never the stable charge.", "HSE06": 0.04, "DD-r²SCAN": 0.09, "HISS": 0.08, "r²SCAN": 0.04}], "agreement": {"margin": 0.03, "all methods": {"on_each_member's_sign": {"agree": 1, "disagree": 0, "too_close_to_tell": 1}, "on_each_pair's_order": {"agree": 0, "disagree": 0, "too_close_to_tell": 1}}, "DD-r²SCAN against HSE06": {"on_each_member's_sign": {"agree": 1, "disagree": 0, "too_close_to_tell": 1}, "on_each_pair's_order": {"agree": 0, "disagree": 0, "too_close_to_tell": 1}, "mean_difference": 0.02, "mean_absolute_difference_as_percent_of_the_mean_size": null, "mean_absolute_difference_in_changes_between_members_as_percent_of_their_mean_size": null}, "HISS against HSE06": {"on_each_member's_sign": {"agree": 1, "disagree": 0, "too_close_to_tell": 1}, "on_each_pair's_order": {"agree": 0, "disagree": 0, "too_close_to_tell": 1}, "mean_difference": 0.015, "mean_absolute_difference_as_percent_of_the_mean_size": null, "mean_absolute_difference_in_changes_between_members_as_percent_of_their_mean_size": null}, "r²SCAN against HSE06": {"on_each_member's_sign": {"agree": 1, "disagree": 0, "too_close_to_tell": 1}, "on_each_pair's_order": {"agree": 0, "disagree": 0, "too_close_to_tell": 1}, "mean_difference": -0.005, "mean_absolute_difference_as_percent_of_the_mean_size": null, "mean_absolute_difference_in_changes_between_members_as_percent_of_their_mean_size": null}}}, {"quantity": "the classical barrier to capturing a hole, in eV, where the level is in the gap and the curves give one under 2.5", "methods_and_checks": ["DFT, in supercells of 120 to 224 sites, with the screened hybrid HSE06, r²SCAN with 1/ε∞ of exact exchange (DD-r²SCAN), the middle-range hybrid HISS and plain r²SCAN. Each has its own band edges and its own curves, along the line between the two charges' minima. A small v is a vacancy. These missed their lab check: half of 16 in HSE06 were 0.12 to 2.3 eV where the measured activation energy is under 0.09, so a high one doesn't show that the real capture is slow."], "members": [{"member": "(+3/+2)", "note": "It lies on site 2 of In's 2 kinds (6 O at a mean 2.19 Å in the crystal) and site 2 of In's 2 kinds (6 O at a mean 2.19 Å in the crystal). +2 is never the stable charge. Its own record has further notes. DD-r²SCAN's and r²SCAN's rest on an extended curve.", "HSE06": 0.0, "DD-r²SCAN": 0.03, "HISS": 0.02, "r²SCAN": 0.07}, {"member": "(+1/0)", "note": "It lies on site 1 of In's 2 kinds (6 O at a mean 2.18 Å in the crystal) and site 2 of In's 2 kinds (6 O at a mean 2.19 Å in the crystal). +1 is never the stable charge. HSE06's, DD-r²SCAN's, HISS's and r²SCAN's rest on an extended curve.", "HSE06": 0.0, "DD-r²SCAN": 0.08, "HISS": 0.03, "r²SCAN": 0.01}], "agreement": {"margin": 0.03, "all methods": {"on_each_member's_sign": {"agree": 0, "disagree": 0, "too_close_to_tell": 2}, "on_each_pair's_order": {"agree": 0, "disagree": 1}}, "DD-r²SCAN against HSE06": {"on_each_member's_sign": {"agree": 0, "disagree": 0, "too_close_to_tell": 2}, "on_each_pair's_order": {"agree": 0, "disagree": 0, "too_close_to_tell": 1}, "mean_difference": 0.055, "mean_absolute_difference_as_percent_of_the_mean_size": null, "mean_absolute_difference_in_changes_between_members_as_percent_of_their_mean_size": null}, "HISS against HSE06": {"on_each_member's_sign": {"agree": 0, "disagree": 0, "too_close_to_tell": 2}, "on_each_pair's_order": {"agree": 0, "disagree": 0, "too_close_to_tell": 1}, "mean_difference": 0.025, "mean_absolute_difference_as_percent_of_the_mean_size": null, "mean_absolute_difference_in_changes_between_members_as_percent_of_their_mean_size": null}, "r²SCAN against HSE06": {"on_each_member's_sign": {"agree": 0, "disagree": 0, "too_close_to_tell": 2}, "on_each_pair's_order": {"agree": 0, "disagree": 0, "too_close_to_tell": 1}, "mean_difference": 0.04, "mean_absolute_difference_as_percent_of_the_mean_size": null, "mean_absolute_difference_in_changes_between_members_as_percent_of_their_mean_size": null}}}]}